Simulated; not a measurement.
{"formula": "Tl3AgMn2Cl8", "space_group": "P-3m1", "property": "electric field gradients and quadrupole couplings", "method": {"name": "r²SCAN+U+rVV10 (U = 1.7 eV on Mn)", "program": "dft", "known_error": "In our tests on 74 crystals, none a known magnet or with a U, 83 quadrupole couplings lay typically 10% from the measured ones, but small ones can be far off, and in four salts with nearly degenerate d orbitals Fe's Mössbauer splittings were mostly 1.6 to 3 times too large."}, "notes": ["The gradients are for atoms at rest. Vzz is the tensor's principal value of largest size. A coupling is the size of eQVzz/h, for the isotope's tabulated quadrupole moment Q (Stone, IAEA, INDC(NDS)-0833, 2021). A site's number counts its element's sites in the structure's order.", "Spin–orbit coupling is left out, which can move the gradients at and beside Tl. In our tests it moved some heavy elements' by next to nothing, and Bi's in Bi₂Se₃ by over half.", "We haven't compared a gradient at Tl1 and Tl2 with measurement, so the known error doesn't cover it.", "The gradients are those of the magnetic state, whose order, uneven filling of the orbitals or slight distortion can give a site a gradient or an asymmetry that the structure's symmetry forbids. Where it makes a site's atoms differ, the largest is given. An NQR line leaves out the hyperfine field of that order, which would split it.", "The remaining notes are on the crystal's structure and ground state.", "In our tests on five chlorides and bromides, the gap in r²SCAN with a U was up to 1.5 eV too narrow.", "With spin–orbit coupling a gap in r²SCAN+U+rVV10 is usually too narrow, so it needn't be nearer the real one than the gap without.", "r²SCAN+U+rVV10 can choose the wrong magnetic order, or give one to a crystal that really has none."], "caution": "The crystal's structure or ground state is in some doubt; see the notes after the results.", "values": {"sites": {"Tl1": {"Vzz_1e21_V_per_m2": -9.39, "asymmetry": 0.0}, "Tl2": {"Vzz_1e21_V_per_m2": -11.7, "asymmetry": 0.0}, "Ag": {"Vzz_1e21_V_per_m2": -3.02, "asymmetry": 0.0}, "Mn": {"Vzz_1e21_V_per_m2": -3.23, "asymmetry": 0.0, "isotope": "55Mn", "quadrupole_coupling_size_MHz": 25.8, "highest_NQR_line_MHz": 7.73}, "Cl1": {"Vzz_1e21_V_per_m2": 8.49, "asymmetry": 0.0, "Vzz_axis": "along c (towards a neighbouring Mn)", "isotope": "35Cl", "quadrupole_coupling_size_MHz": 16.8, "highest_NQR_line_MHz": 8.39}, "Cl2": {"Vzz_1e21_V_per_m2": 7.47, "asymmetry": 0.24, "Vzz_axis": "at 15° to its shortest bond (to Mn)", "isotope": "35Cl", "quadrupole_coupling_size_MHz": 14.7, "highest_NQR_line_MHz": 7.44}}}, "structure": {"cell": {"a": 7.098, "c": 9.047}, "sites": [["Tl", "1a", 0, 0, 0], ["Tl", "2d", "1/3", "2/3", 0.396], ["Ag", "1b", 0, 0, 0.5], ["Mn", "2d", "1/3", "2/3", 0.8154], ["Cl", "2d", "1/3", "2/3", 0.0701], ["Cl", "6i", 0.1624, 0.8376, 0.6973]], "relaxed_in": "r²SCAN+U+rVV10 (U = 1.7 eV on Mn)", "starting_structure": "a calculated one from the Alexandria database"}, "ground_state": {"method": "r²SCAN+U+rVV10", "program": "dft", "energy_above_hull_meV_per_atom": 90, "magnetic_order": "antiferromagnetic"}, "notes_on_the_results": {"notes": ["By Löwdin's projections, Cl1's p orbital along the axis of Vzz holds 1.76 electrons, and the two across it 1.92 each on average; Cl2's p orbital along the axis of Vzz holds 1.81 electrons, and the two across it 1.88 each on average. These counts move charge from anions to cations, so they compare only between sites with like neighbours, and to about 0.03 electron. In our tests an imbalance of under 0.2 electron followed the gradient poorly.", "The remaining notes are on the crystal's structure and ground state.", "The ground state's band edges weren't searched for again with spin–orbit coupling, so its gap with that may be too wide."]}, "run_times": {"this_property": ["r²SCAN+U+rVV10 single point with electric field gradients (28 atoms, 72 k-points, spin-polarised): 79 s on 16 vCPUs (Intel Xeon).", "r²SCAN+U+rVV10 single point (28 atoms, 72 k-points, spin-polarised): 46 s on 16 vCPUs (AMD EPYC).", "Together these used 33 vCPU-minutes."]}}